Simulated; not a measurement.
{"formula": "V4OF11", "space_group": "P1", "property": "orbital make-up of the electronic states", "method": {"name": "r²SCAN+U (U = 1 eV on V), with Löwdin's projections of the states", "program": "our DFT code", "known_error": "In our tests on eleven compounds of Cr to Ni, VASP's U, which acts on other orbitals than our DFT code's, gave the d states 1 to 9 points more of the valence edge, in one made the lowest empty state another band's, and moved the d states' centre up by up to 0.4 eV and the anion's p down by up to 0.6 in the five where those were compared, while another choice of orbitals often changes a share by 10 to 60% of itself."}, "notes": ["Our DFT code projects the states on free atoms' orbitals, made orthogonal by Löwdin's method, and our own script averages over energy, so counts and shares are approximate.", "A shell's centre is the mean energy of the middle 80% of its filled states, over all its element's atoms, and its marks are the means around their 10% and 90% points. Its count includes its share of the bonds, so a formally empty shell has one too.", "What a shell has below the lowest energy that is counted, as in the 2s bands of N, O and F, is left out, so its count can be short.", "Energies are from the valence-band top, and states are counted down to −12 eV. A shell may have gaps between its marks, so its centre is a mean and needn't be a level. Weight in a distant band can pull a mark far out, and the centre too.", "The U lowers the filled states of the shell that it acts on and raises the empty ones, so these figures depend on its size.", "The shares of the highest filled and the lowest empty state are means over any states that are degenerate with them. Those within 0.3 eV can differ, since a flatter band nearby can outweigh that state.", "The rest of the states lies in shells that aren't named, such as most elements' outer s, or in no orbital, as between the atoms. Most metals' empty p shells aren't projected on, so their neighbours' counts and shares take in part of that weight.", "The remaining notes are on the crystal's structure and ground state.", "In our tests on five chlorides and bromides, the gap in r²SCAN with a U was up to 1.5 eV too narrow. We have tested no fluoride, whose gap may be several eV too narrow.", "r²SCAN+U can choose the wrong magnetic order, or give one to a crystal that really has none."], "caution": "The crystal's structure or ground state is in some doubt; see the notes after the results.", "values": {"filled_shells": {"V 3d": {"electrons_per_atom": 2.9, "centre_eV": -2.88, "lower_mark_eV": -6.6, "upper_mark_eV": -0.2}, "O 2p": {"electrons_per_atom": 4.6, "centre_eV": -3.85, "lower_mark_eV": -5.9, "upper_mark_eV": -3.0}, "F 2p": {"electrons_per_atom": 5.6, "centre_eV": -5.1, "lower_mark_eV": -6.7, "upper_mark_eV": -3.7}}, "shares_within_0.3_eV_of_the_valence_band_top_percent": {"V 3d": 80, "F 2p": 18, "O 2p": 1, "the rest": 2}, "shares_within_0.3_eV_of_the_conduction_band_bottom_percent": {"V 3d": 86, "F 2p": 10, "O 2p": 2, "the rest": 2}, "shares_of_the_highest_filled_state_percent": {"V 3d": 78, "F 2p": 18, "O 2p": 1, "the rest": 2}, "shares_of_the_lowest_empty_state_percent": {"V 3d": 87, "F 2p": 9, "O 2p": 3, "the rest": 1}, "other_spins_edge_below_the_valence_band_top_eV": 3.02, "other_spins_edge_above_the_conduction_band_bottom_eV": 1.14, "top_and_bottom_have_opposite_spins": false}, "structure": {"cell": {"a": 5.106, "b": 5.336, "c": 7.325, "alpha": 85.84, "beta": 89.45, "gamma": 89.97}, "sites": [["V", "1a", 0, 0, 0], ["V", "1a", 0.0016, 0.0005, 0.502], ["V", "1a", 0.5019, 0.5004, -0.0003], ["V", "1a", 0.5124, 0.5006, 0.4781], ["O", "1a", 0.589, 0.5004, 0.259], ["F", "1a", 0.1208, 0.0021, 0.7541], ["F", "1a", 0.19, 0.3098, 0.4484], ["F", "1a", 0.1886, 0.6907, 0.0507], ["F", "1a", 0.307, 0.8102, 0.4453], ["F", "1a", 0.3135, 0.195, 0.0575], ["F", "1a", 0.3997, 0.4986, 0.7393], ["F", "1a", 0.6859, 0.8058, 0.9397], ["F", "1a", 0.6967, 0.1936, 0.5599], ["F", "1a", 0.8086, 0.6924, 0.5577], ["F", "1a", 0.8103, 0.3082, 0.9456], ["F", "1a", 0.8816, 0.9976, 0.2482]], "relaxed_in": "r²SCAN+U (U = 1 eV on V)", "starting_structure": "a calculated one from the Materials Project"}, "ground_state": {"method": "r²SCAN+U", "program": "our DFT code", "energy_above_hull_meV_per_atom": 2, "magnetic_order": "ferromagnetic"}, "notes_on_the_results": {"notes": ["The remaining notes are on the crystal's structure and ground state.", "The electrons with a U may settle in several states, and this is the lowest that a search found in this cell."]}, "run_times": {"this_property": ["Our DFT code, r²SCAN+U single point with density of states (16 atoms, 100 k-points, 968-point k-mesh for the density of states, spin-polarised): 3.0 min on 16 vCPUs (AMD EPYC)."]}}